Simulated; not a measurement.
{"formula": "Zr3NiRhPdAl3", "space_group": "P-6", "property": "surface energy and work function", "of": {"face": "(1 0 -1 0)", "terminations": ["Al, with ZrNiAl at 1.53 Å, Al at 3.04 Å and Rh at 3.58 Å beneath it as cut", "Pd, with Zr at 0.45 Å beneath it as cut"]}, "method": {"name": "r²SCAN on a slab", "program": "dft", "known_error": "In our r²SCAN tests, work functions were 0.2 eV too low on average and up to 0.7 (37 faces of 16 crystals), and five elements' mean surface energies within 21% of measurement; compounds' are untested."}, "notes": ["The slab has no spin, so any moment that Ni would take up at the face is left out.", "The surface stress is rough: in our test on one face of a metal, it went from 0.8 to 1.9 N/m with the mesh and the thickness.", "The slab's two sides differ, so its energy and stress are their means, and any pair of numbers is in the order of the terminations.", "The slab is bare and stoichiometric. A learned potential (PET-OMat) chose its cut and starting positions, from which r²SCAN relaxed it, with its middle held. A reconstruction may have been missed, and no other thickness was tried."], "structure": {"cell": {"a": 7.152, "c": 3.432}, "sites": [["Zr", "3j", 0.0091, 0.4053, 0], ["Ni", "1a", 0, 0, 0], ["Rh", "1d", "1/3", "2/3", 0.5], ["Pd", "1f", "2/3", "1/3", 0.5], ["Al", "3k", 0.2468, 0.2442, 0.5]], "relaxed_in": "r²SCAN", "starting_structure": "a calculated one from the Open Quantum Materials Database", "slab": {"atoms": 27, "thickness_A": 18.6, "surface_cell": {"a": 3.43, "b": 7.15, "gamma": 90.0}}}, "values": {"mean_surface_energy_J_per_m2": 2.06, "work_function_eV": [4.12, 4.2], "mean_tensile_surface_stress_averaged_over_directions_N_per_m": 0.7, "outer_atoms_move_out_from_slab_middle_A": [{"Al": -0.31}, {"Pd": -0.08}]}, "ground_state": {"method": "r²SCAN", "program": "dft", "energy_above_hull_meV_per_atom": 0, "magnetic_order": "none"}, "notes_on_the_results": {"notes": ["The cut breaks 24.4 Zr–Al (3.02 to 3.06 Å), 8.1 Pd–Al (2.74 Å), 8.1 Zr–Pd (2.82 Å), 4.1 Rh–Al (2.76 Å) and 4.1 Zr–Ni (2.87 Å) bonds per nm², for the two new faces together.", "Another cut of this face gives 2.07 J/m², as the mean of its two sides."]}, "run_times": {"this_property": ["The learned potential PET-OMat, first guess at the structure, which DFT may not use (9 atoms): 8 s on 4 vCPUs (AMD EPYC).", "The learned potential PET-OMat, screening and relaxations of candidate slabs, 3 runs (at most 112 atoms): from 74 s (1 face) to 5.3 min (11 faces) on 16 vCPUs (AMD EPYC), summing to 7.9 min.", "r²SCAN relaxation in a fixed cell, 4 runs (cell with vacuum): from 79 s (27 atoms, 33 k-points, 6 steps) to 3.0 min (45 atoms, 25 k-points, 8 steps) on 16 vCPUs, summing to 7.5 min.", "r²SCAN single point, 8 runs: from 18 s (9 atoms, 1,408 k-points) to 2.4 min (45 atoms, 49 k-points, cell with vacuum) on 16 vCPUs, summing to 7.8 min.", "Together these used 6.2 vCPU-hours.", "These runs were for 4 cuts of its faces together."]}}